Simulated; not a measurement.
{"formula": "CsTmZnS3", "space_group": "Cmcm", "property": "Bader charges", "method": {"name": "r²SCAN+rVV10, with Bader's analysis of the density", "program": "our DFT code", "known_error": "In our tests on ten compounds of lanthanides with 4f in the core, our DFT code's charge on the lanthanide was 0.03 to 0.08 e higher than VASP's, and no other element's differed by more."}, "notes": ["A Bader charge is not an oxidation state: in a salt it's usually smaller, and in an alloy it also counts how the atoms share the space.", "Our own script averages the atoms' charges, and gives any maximum of the density on a bond between two like atoms of a non-metal or metalloid to those atoms.", "The remaining notes are on the crystal's structure and ground state.", "Tm is calculated as trivalent, with its 4f electrons held in the core, so their moment and levels are left out. Its PAW file is pslibrary's, regenerated with an added f projector that was set by agreement with VASP.", "Tm's empty 4f level may really lie below the conduction band, and narrow the gap.", "The gap in r²SCAN+rVV10 is usually too narrow, unless a real 4f level lies inside it."], "structure": {"cell": {"a": 3.938, "b": 15.282, "c": 10.377}, "sites": [["Cs", "4c", 0, 0.2609, 0.25], ["Tm", "4a", 0, 0, 0], ["Zn", "4c", 0, 0.5413, 0.25], ["S", "4c", 0, 0.95, 0.25], ["S", "8f", 0, 0.3852, 0.5571]], "relaxed_in": "r²SCAN+rVV10", "starting_structure": "a calculated one from the Alexandria database"}, "values": {"mean_charges_e": {"Cs": 0.83, "Tm": 1.98, "Zn": 0.86, "S": -1.22}, "mean_basin_volumes_Å3": {"Cs": 36.1, "Tm": 14.1, "Zn": 12.7, "S": 31.1}}, "ground_state": {"method": "r²SCAN+rVV10", "program": "our DFT code", "energy_above_hull_meV_per_atom": 0, "magnetic_order_without_4f_moments": "none"}, "run_times": {"this_property": ["Our DFT code, r²SCAN+rVV10 single point with Bader charges (12 atoms, 120 k-points): 26 s on 4 vCPUs (Intel Xeon)."]}}